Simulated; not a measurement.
{"formula": "Hf2MoB2", "space_group": "P4/mbm", "property": "Bader charges", "method": {"name": "r²SCAN, with Bader's analysis of the density", "program": "our DFT code", "known_error": "In our tests on over 100 crystals, our DFT code's and VASP's mean charges of an element differed by 0.01 e in the median, and by about 0.3 e at most, in perchlorates, where our DFT code's match a calculation with all the electrons."}, "notes": ["A Bader charge is not an oxidation state: in a salt it's usually smaller, and in an alloy it also counts how the atoms share the space.", "Our own script averages the atoms' charges, and gives any maximum of the density on a bond between two like atoms of a non-metal or metalloid to those atoms.", "Electrons between the atoms, as in an electride, count as an atom's unless the density has a maximum there.", "The values leave out spin–orbit coupling."], "values": {"mean_charges_e": {"Hf": 1.56, "Mo": -0.32, "B": -1.4}, "mean_basin_volumes_Å3": {"Hf": 12.4, "Mo": 17.5, "B": 12.1}}, "structure": {"cell": {"a": 6.289, "c": 3.366}, "sites": [["Hf", "4g", 0.1846, 0.6846, 0], ["Mo", "2b", 0, 0, 0.5], ["B", "4h", 0.3967, 0.8967, 0.5]], "relaxed_in": "r²SCAN", "starting_structure": "a calculated one from the Alexandria database"}, "ground_state": {"method": "r²SCAN", "program": "our DFT code", "energy_above_hull_meV_per_atom": 28, "magnetic_order": "none"}, "run_times": {"this_property": ["Our DFT code, r²SCAN single point with Bader charges (10 atoms, 648 k-points): 29 s on 4 vCPUs (AMD EPYC)."]}}